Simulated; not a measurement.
{"formula": "AcAlOsO6", "space_group": "P312", "property": "Bader charges", "method": {"name": "r²SCAN, with Bader's analysis of the density", "program": "our DFT code", "known_error": "In our tests on over 100 crystals, our DFT code's and VASP's mean charges of an element differed by 0.01 e in the median, and by about 0.3 e at most, in perchlorates, where our DFT code's match a calculation with all the electrons."}, "notes": ["Sites are numbered by element in the order of the structure's list, and are given only where an element's atoms differ by 0.05 e or more.", "A range is over the atoms of one site, which the magnetic order or its distortion makes unlike.", "A Bader charge is not an oxidation state: in a salt it's usually smaller, and in an alloy it also counts how the atoms share the space.", "Our own script averages the atoms' charges, and gives any maximum of the density on a bond between two like atoms of a non-metal or metalloid to those atoms.", "The values leave out spin–orbit coupling.", "The remaining notes are on the crystal's structure and ground state.", "The magnetic orders were compared without spin–orbit coupling, which is strong on Os, and can change which is lowest.", "r²SCAN can choose the wrong magnetic order, or give one to a crystal that really has none."], "caution": "The crystal's structure or ground state is in some doubt; see the notes after the results.", "structure": {"cell": {"a": 5.09, "c": 5.349}, "sites": [["Al", "1a", 0, 0, 0], ["Ac", "1d", "1/3", "2/3", 0.5], ["Os", "1e", "2/3", "1/3", 0], ["O", "6l", 0.331, 0.0511, 0.7996]], "relaxed_in": "r²SCAN", "starting_structure": "a calculated one from the Alexandria database"}, "values": {"mean_charges_e": {"Al": 2.59, "Ac": 2.43, "Os": 2.56, "O": -1.26}, "charges_of_unlike_sites_e": {"O": {"from": -1.31, "to": -1.23}}, "mean_basin_volumes_Å3": {"Al": 3.2, "Ac": 22.4, "Os": 10.1, "O": 14.0}}, "ground_state": {"method": "r²SCAN", "program": "our DFT code", "energy_above_hull_meV_per_atom": 20, "magnetic_order": "antiferromagnetic"}, "notes_on_the_results": {"notes": ["The remaining notes are on the crystal's structure and ground state.", "In its magnetic order, a distortion strains the crystal by up to 2.4% and shifts atoms by up to 0.07 Å, which is averaged out in the structure that is given.", "The ground state's band edges weren't searched for again with spin–orbit coupling, so its gap with that may be too wide.", "Without a U, the gap in r²SCAN of a compound with moments on an open d shell can be several times too narrow."]}, "run_times": {"this_property": ["Our DFT code, r²SCAN single point with Bader charges (36 atoms, 98 k-points, spin-polarised): 85 s on 16 vCPUs (Intel Xeon)."]}}